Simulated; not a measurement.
{"formula": "Cu4As", "space_group": "I4/m", "property": "electric field gradients and quadrupole couplings", "method": {"name": "r²SCAN", "program": "dft", "known_error": "In our tests on 74 crystals, 83 quadrupole couplings of various elements lay typically 10% from the measured ones, and within 25% four times in five, though small ones can be far off."}, "notes": ["The gradients are for atoms at rest. Vzz is the tensor's principal value of largest size. A coupling is the size of eQVzz/h, for the isotope's tabulated quadrupole moment Q (Stone, IAEA, INDC(NDS)-0833, 2021)."], "caution": "Some of these results are doubtful; see the notes after them.", "values": {"sites": {"Cu": {"Vzz_1e21_V_per_m2": 1.8, "asymmetry": 0.61, "Vzz_axis": "at right angles to c (towards a neighbouring Cu)", "isotope": "63Cu", "quadrupole_coupling_size_MHz": 9.57, "highest_NQR_line_MHz": 5.07}, "As": {"Vzz_1e21_V_per_m2": -3.01, "asymmetry": 0.0, "isotope": "75As", "quadrupole_coupling_size_MHz": 22.6, "highest_NQR_line_MHz": 11.3}}}, "structure": {"cell": {"a": 5.833, "c": 3.677}, "sites": [["Cu", "8h", 0.1921, 0.3962, 0], ["As", "2a", 0, 0, 0]], "relaxed_in": "r²SCAN", "starting_structure": "a calculated one from the Alexandria database"}, "ground_state": {"method": "r²SCAN", "program": "dft", "energy_above_hull_meV_per_atom": 62, "magnetic_order": "none"}, "notes_on_the_results": {"notes": ["By Löwdin's projections, Cu's d orbitals hold 9.78 electrons, and dxy + dx²−y² − (dxz + dyz)/2 − dz² is +0.02, with z along the axis of Vzz. These counts move charge from anions to cations, so they compare only between sites with like neighbours, and to about 0.03 electron. A positive imbalance makes Vzz more positive, but uneven p orbitals, which aren't counted, often outweigh it.", "At As, a coarser mesh of k-points may change the gradient by up to a quarter, or by 0.04 × 10²¹ V/m² where it is small.", "The remaining notes are on the crystal's structure and ground state.", "Learned potentials relaxed some other structures of this formula and put them higher, and DFT didn't calculate them, so one may still be lower."]}, "run_times": {"this_property": ["r²SCAN single point with electric field gradients (5 atoms, 6,000 k-points): 12 s on 16 vCPUs (AMD EPYC).", "r²SCAN single point with electric field gradients (5 atoms, 2,916 k-points): 21 s on 4 vCPUs (AMD EPYC).", "r²SCAN single point (5 atoms, 1,296 k-points): 20 s on 4 vCPUs (AMD EPYC).", "Together these used 5.9 vCPU-minutes."]}}